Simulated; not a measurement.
{"formula": "PtGeSe", "space_group": "Pca2_1", "property": "lattice thermal conductivity", "of": {"temperature_K": 600}, "method": {"name": "the phonons' Boltzmann equation with three-phonon, four-phonon and isotope scattering, and wave-like tunnelling between branches, on forces from r²SCAN", "program": "The DFT code, phono3py 4.13 and FourPhonon 1.3, with our own scripts for the force constants", "known_error": "In our test of r²SCAN near 300 K on 44 crystals that are bonded in three dimensions, it lay typically 13% above single crystals' measured values and 50% above polycrystals', and one in ten was off by a factor of 2."}, "notes": ["The conductivity is a mean over directions, for the perfect lattice as it is at 0 K, whether or not that survives to this temperature.", "The force constants were fitted to the forces in 118 randomly displaced supercells, with Born charges found by perturbation theory with r²SCAN.", "The strongest bonds set the cubic forces' share, which says little of a loosely held atom.", "The carriers' medians are weighted by the heat that each mode carries, and that of the free path needn't be the product of the other two. These medians follow whichever modes still carry the heat, so more scattering can raise them.", "Branches are counted from the lowest at each wavevector.", "The phonons' mesh has 729 wavevectors, and a listed mode's share of the heat is that of all its equivalent wavevectors together. The modes nearest Γ also stand for the longer waves that the mesh misses, so their shares, and those of the lowest frequencies, depend on the mesh.", "Tunnelling between branches is in the conductivity, and is left out of the shares of the heat and of the medians.", "The grains' walls are taken to scatter every phonon. The values by axis within one grain include tunnelling.", "Wavevectors q are in the reciprocal axes of the conventional cell.", "The values leave out spin–orbit coupling."], "values": {"conductivity_W_per_m_K": 7.3, "conductivity_by_axis_W_per_m_K": {"a": 7.6, "b": 6.0, "c": 8.3}, "isotopically_pure_conductivity_W_per_m_K": 7.4, "conductivity_in_100_nm_grains_W_per_m_K": 4.5, "conductivity_by_axis_within_one_100_nm_grain_W_per_m_K": {"a": 4.7, "b": 3.6, "c": 5.1}, "frequency_below_which_heat_is_carried_in_100_nm_grains_cm-1": {"50%": 66, "90%": 124}, "percent_of_heat_by_the_lowest_three_branches_in_100_nm_grains": 74, "lattice_thermal_diffusivity_mm2_per_s": 3.3, "isochoric_heat_capacity_MJ_per_m3_K": 2.19, "heat_carriers": {"median_free_path_nm": 59, "median_speed_km_per_s": 2.5, "median_lifetime_ps": 21, "percent_of_heat_capacity_that_carries_half_the_heat": 1.2}, "frequency_below_which_heat_is_carried_cm-1": {"50%": 58, "90%": 109}, "percent_of_heat_by_frequency_cm-1": {"0 to 40": 26, "40 to 60": 26, "60 to 80": 27, "80 to 100": 10, "100 to 120": 5, "120 to 140": 3, "over 140": 4}, "percent_of_heat_by_branch": {"1": 29, "2": 26, "3": 28, "4": 4, "5": 2, "6": 1, "7 to 36": 11}, "modes_that_carry_the_most_heat": [{"branch": 3, "at": "q = (1/9, 1/9, 1/9)", "equivalent_wavevectors": 8, "frequency_cm-1": 48, "speed_km_per_s": 4.3, "lifetime_ps": 35, "percent_of_heat": 2.6}, {"branch": 3, "at": "q = (0, 0, 1/9)", "equivalent_wavevectors": 2, "frequency_cm-1": 32, "speed_km_per_s": 5.0, "lifetime_ps": 67, "percent_of_heat": 2.3}, {"branch": 3, "at": "q = (1/9, 0, 1/9)", "equivalent_wavevectors": 4, "frequency_cm-1": 41, "speed_km_per_s": 4.6, "lifetime_ps": 46, "percent_of_heat": 2.2}, {"branch": 3, "at": "q = (1/9, 0, 0)", "equivalent_wavevectors": 2, "frequency_cm-1": 31, "speed_km_per_s": 5.0, "lifetime_ps": 61, "percent_of_heat": 2.0}, {"branch": 3, "at": "q = (1/9, 1/9, 0)", "equivalent_wavevectors": 4, "frequency_cm-1": 40, "speed_km_per_s": 4.5, "lifetime_ps": 39, "percent_of_heat": 1.8}, {"branch": 3, "at": "q = (0, 1/9, 1/9)", "equivalent_wavevectors": 4, "frequency_cm-1": 40, "speed_km_per_s": 4.5, "lifetime_ps": 39, "percent_of_heat": 1.8}, {"branch": 3, "at": "q = (0, 1/9, 0)", "equivalent_wavevectors": 2, "frequency_cm-1": 30, "speed_km_per_s": 4.9, "lifetime_ps": 47, "percent_of_heat": 1.5}, {"branch": 2, "at": "q = (1/9, 1/9, 1/9)", "equivalent_wavevectors": 8, "frequency_cm-1": 31, "speed_km_per_s": 2.9, "lifetime_ps": 43, "percent_of_heat": 1.4}], "heat_capacity_weighted_anharmonic_linewidth_percent_of_frequency": 0.75, "cubic_forces_at_classical_thermal_displacements_percent_of_harmonic": 18, "four_phonon_percent_of_heat_carrying_phonons_scattering": 4, "tunnelling_percent_of_conductivity": 1}, "structure": {"cell": {"a": 6.054, "b": 6.111, "c": 6.025}, "sites": [["Pt", "4a", -0.0095, 0.2605, 0], ["Ge", "4a", 0.1177, 0.6253, 0.1212], ["Se", "4a", 0.1166, 0.1368, 0.3886]], "relaxed_in": "r²SCAN", "starting_structure": "a measured one from the Crystallography Open Database"}, "ground_state": {"method": "r²SCAN", "program": "dft", "energy_above_hull_meV_per_atom": 0, "magnetic_order": "none"}, "notes_on_the_results": {"notes": ["The conductivity would be 5% higher without four-phonon scattering, and 1% lower in the relaxation-time approximation.", "Our own correction for the longest sound waves, which phono3py's mesh samples poorly, gives 10% of the conductivity.", "By the fitted force constants, the lowest optical mode at Γ is 100 cm⁻¹, moving the atoms mostly along c, with 64% of its kinetic energy on Pt, 20% on Ge and 16% on Se; and the lowest mode of the waves that double the cell, at q = (0, 1/2, 0), is 59 cm⁻¹, moving the atoms mostly along a, with 59% of its kinetic energy on Pt, 29% on Ge and 12% on Se. A mode can be low because its atoms are heavy, so these shares needn't show which atom is held most loosely.", "A separate calculation of its harmonic spectrum, by frozen waves, found no imaginary mode at its own wavevectors.", "The remaining notes are on the crystal's structure and ground state.", "At its size, the gap in r²SCAN is typically 20 to 40% too narrow, by our tests, and can be under half the real one."]}, "run_times": {"this_property": ["Drawing of randomly displaced supercells: 1 s on 4 vCPUs (AMD EPYC).", "r²SCAN single point, 96 runs: from 11 s (48 atoms, 2×2×2 k-mesh) to 54 s (60 atoms, 18 k-points) on 16 vCPUs (AMD EPYC), summing to 33 min.", "r²SCAN single point, 26 runs: from 22 s (36 atoms, 2×2×2 k-mesh) to 51 s (48 atoms, 6 k-points) on 4 vCPUs (AMD EPYC), summing to 16 min.", "r²SCAN DFPT permittivity and Born charges with their ground state (12 atoms, 96 k-points, 8×8×8 k-mesh for the density and further k-points of its own for the field's response): 2.2 min on 16 vCPUs (AMD EPYC).", "phono3py and FourPhonon, phonon Boltzmann transport with three-phonon scattering and randomly sampled four-phonon processes, after a fit of force constants to given forces (12 atoms, 729 three-phonon q-points): 5.0 min on 16 vCPUs (Intel Xeon).", "Together these used 12 vCPU-hours."]}}